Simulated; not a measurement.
{"formula": "Hf2Zr4Sn3C3", "space_group": "C2/c", "property": "electric field gradients and quadrupole couplings", "method": {"name": "r²SCAN", "program": "dft", "known_error": "In our tests on 74 crystals, 83 quadrupole couplings of various elements lay typically 10% from the measured ones, and within 25% four times in five, though small ones can be far off."}, "notes": ["The gradients are for atoms at rest. Vzz is the tensor's principal value of largest size. A coupling is the size of eQVzz/h, for the isotope's tabulated quadrupole moment Q (Stone, IAEA, INDC(NDS)-0833, 2021). A site's number counts its element's sites in the structure's order.", "Spin–orbit coupling is left out, which can move the gradients at and beside Hf and Sn. In our tests it moved some heavy elements' by next to nothing, and Bi's in Bi₂Se₃ by over half."], "caution": "Some of these results are doubtful; see the notes after them.", "values": {"sites": {"Hf": {"Vzz_1e21_V_per_m2": 9.29, "asymmetry": 0.02, "Vzz_axis": "at 59° to its shortest bond (to C)", "isotope": "177Hf", "quadrupole_coupling_size_MHz": 757, "highest_NQR_line_MHz": 162}, "Zr1": {"Vzz_1e21_V_per_m2": 3.69, "asymmetry": 0.02, "isotope": "91Zr", "quadrupole_coupling_size_MHz": 15.7, "highest_NQR_line_MHz": 4.72}, "Zr2": {"Vzz_1e21_V_per_m2": 3.69, "asymmetry": 0.02, "isotope": "91Zr", "quadrupole_coupling_size_MHz": 15.7, "highest_NQR_line_MHz": 4.71}, "Sn1": {"Vzz_1e21_V_per_m2": -30.1, "asymmetry": 0.01}, "Sn2": {"Vzz_1e21_V_per_m2": -30.2, "asymmetry": 0.0}, "C1": {"Vzz_1e21_V_per_m2": -0.16, "asymmetry": 0.85}, "C2": {"Vzz_1e21_V_per_m2": 0.14, "asymmetry": 0.52}}}, "structure": {"cell": {"a": 10.085, "b": 5.823, "c": 14.954, "beta": 102.99}, "sites": [["Hf", "8f", 0.0562, 0.0839, 0.9168], ["Zr", "8f", 0.112, 0.4178, 0.086], ["Zr", "8f", 0.2207, 0.416, 0.414], ["Sn", "4e", 0, 0.5911, 0.25], ["Sn", "8f", 0.1629, 0.0795, 0.2497], ["C", "4c", 0.25, 0.25, 0], ["C", "8f", 0.0821, 0.2465, 0.5]], "relaxed_in": "r²SCAN", "starting_structure": "a calculated one from the Open Quantum Materials Database"}, "ground_state": {"method": "r²SCAN", "program": "dft", "energy_above_hull_meV_per_atom": 5, "magnetic_order": "none"}, "notes_on_the_results": {"notes": ["Among the atoms of Hf, Vzz lies along 2 different directions.", "At Zr1, Zr2, Sn1, Sn2, C1 and C2, a coarser mesh of k-points may change the gradient by up to a quarter, or by 0.04 × 10²¹ V/m² where it is small.", "Where the asymmetry is near 1, Vzz's sign and axis say little."]}, "run_times": {"this_property": ["r²SCAN single point with electric field gradients, 2 runs (24 atoms): 27 s (484 k-points) and 46 s (225 k-points) on 16 vCPUs."]}}